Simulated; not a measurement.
{"fragment": "MeCp", "formula": "C6H7", "abbreviations": {"MeCp": "methylcyclopentadienyl, C6H7"}, "face": "D0₂₃-ZrAl₃(110)", "about": "Part of a network of reactions for the thermal atomic layer deposition of ZrAl3 on itself. The slab was cut from the crystal at rev-vdW-DF2's lattice (a = 4.007, c = 17.296 Å), and is 8.6 Å thick, with its lowest 57% of atoms held and Al outermost. In rev-vdW-DF2 it had the lowest surface energy of 26 endings of 5 low-index faces that aren't polar, each in its smallest cell, at chemical potentials midway between those of the film's equilibria with its two neighbouring solids. In rev-vdW-DF2's tests of this slab with Cl, CO and an adatom, a finer k-mesh than the energies' moved an energy of adsorption by up to 0.03 eV (1.9%), a wider cell (where the site was the same) by 0.01 eV (0.7%), and more held layers by 0.05 eV (3.6%), where the percentages are of those energies' mean size. The film is taken to be this form of the crystal, though it may grow in another, or be amorphous.", "method": "Plane-wave PAW DFT. rev-vdW-DF2 made the structures and vibrations, from starts that learned potentials proposed, and r²SCAN+rVV10, optB88-vdW and RPBE are single points on those structures. optB88-vdW is close kin to rev-vdW-DF2, so their agreement shows little, and RPBE has no dispersion, so it binds large fragments too weakly. A star marks what is adsorbed. Each fragment is alone in its cell on a clean face, where a film that grows is crowded and rough. Energies are electronic, with no zero-point energy unless they say so. The slab is Al66Zr18, with its lowest 48 atoms held, in a cell of 1.47 nm² by 25 Å, with a dipole correction. Its k-mesh is 2×2 shifted for structures and 3×3 shifted for energies, which are extrapolated from a Gaussian smearing of 0.2 eV. Each energy had a search for lower electronic states. rev-vdW-DF2's also tested for a magnet, and the other methods have spin only where it found one. Free molecules and solids were relaxed in rev-vdW-DF2 too, in cells and meshes of their own, and each method has one cutoff for them and the slab. Atoms count as bonded within 1.22 times the sum of their covalent radii plus 0.1 Å, and hollows of different stacking aren't told apart. Wavenumbers are with the slab held still, so by the reduced mass the stretch of a bond to one of its atoms is too low, by up to about half where that atom is much the lighter.", "search": "The learned potential PET-MAD relaxed 112 starts, which were made by docking it at random sites. It then tried 96 changes to the lowest. Another learned potential relaxed 144 more starts. DFT relaxed 5 of the proposed structures.", "known_errors": ["Against 9 binding energies of H, O and small molecules on Ru, Rh and Ir, derived from measurements, the mean absolute error was 0.33 eV (29% of the mean size) in rev-vdW-DF2, 0.49 (43%) in r²SCAN+rVV10, 0.33 (29%) in optB88-vdW and 0.29 (25%) in RPBE. In rev-vdW-DF2, all of them were too strong. RPBE's error is mostly that of NH₃ and two alkanes, which it binds too weakly or not at all. In rev-vdW-DF2, 7 differences between them of over 0.2 eV (0.61 on average) were 25% off, and 100% had the right sign. So rev-vdW-DF2 missed our pass mark (0.2 eV and 25%, with differences under 50% off and 85% right in sign). Trends between faces are barely tested. No measured case had a halogen, a precursor or a large ligand, or was on Mo or a compound.", "A random 75 early fragments were searched again, about three times as hard and from another seed. In rev-vdW-DF2 that found a state over 0.1 eV lower (3% of a mean formation energy) in 6 of them, by at most 0.8 eV. The larger ones among them had had about 50 to 65 starts on PET-MAD, where later ones have 112."], "formation_energy_eV": {"reaction": "6 CH4(g) → (MeCp)* + 8.5 H2(g)", "rev-vdW-DF2": 5.29, "r²SCAN+rVV10": 6.08, "optB88-vdW": 5.22, "RPBE": 6.81, "range": "1.59 eV, 27% of their mean size (0.86 eV without RPBE)", "signs": "agree"}, "in_rev-vdW-DF2": {"bonded": "C to 1 Al (×2)", "bonds_to_the_slab_Å": {"C10–Al(s)": [2.29], "C12–Al(s)": [2.18]}, "own_bonds_Å": {"C1–C5": 1.49, "C5–C6": 1.4, "C6–C8": 1.41, "C8–C10": 1.42, "C5–C12": 1.44, "C10–C12": 1.47}, "bader_charge_e": -0.8, "bader_charges_e": {"C1": 0.01, "C5": -0.03, "C6": -0.05, "C8": -0.11, "C10": -0.37, "C12": -0.45}, "work_function_eV": {"clean": 4.21, "with_it": 3.96}, "largest_move_of_a_slab_atom_Å": 0.14, "wavenumbers_cm-1": "37 52 70 89 111 151 263 310 343 570 606 615 724 741 767 817 851 916 956 981 1014 1037 1062 1175 1223 1313 1346 1358 1399 1424 1432 1484 2896 2964 3015 3050 3093 3105 3119", "poses_and_their_eV_above_it_on_the_structures_mesh": [["C to 1 Al (×2)", 0.0], ["C to 1 Al (×2)", 0.03]], "structure_Å": "C1 0.00 0.00 2.97; H2 0.00 -0.87 3.64; H3 -0.54 -0.30 2.05; H4 -0.58 0.80 3.45; C5 1.39 0.45 2.67; C6 1.88 1.75 2.78; H7 1.28 2.63 3.04; C8 3.26 1.76 2.51; H9 3.92 2.62 2.60; C10 3.67 0.45 2.14; H11 4.68 0.06 2.20; C12 2.46 -0.40 2.20; H13 2.54 -1.45 2.48; Al(s) 4.00 1.36 0.07; Al(s) 1.92 -0.76 0.11"}, "run_times": ["a search for a fragment's poses with the learned potential PET-MAD (97 atoms): 959 s on 16 vCPUs (AMD EPYC).", "relaxations with a learned potential, and not DFT (97 atoms): 29 s on one shared H100.", "rev-vdW-DF2 relaxation of a slab, 6 runs (84 to 97 atoms): 34 to 962 s each on 16 vCPUs (AMD EPYC, Intel Xeon).", "rev-vdW-DF2 single point on a slab, with a search for lower electronic states, 3 runs (84 to 97 atoms): 63 to 563 s each on 16 vCPUs (AMD EPYC, Intel Xeon).", "r²SCAN+rVV10 single point on a slab, with a search for lower electronic states, 2 runs (84 to 97 atoms): 99 to 224 s each on 16 vCPUs (AMD EPYC, Intel Xeon).", "optB88-vdW single point on a slab, with a search for lower electronic states, 2 runs (84 to 97 atoms): 56 to 86 s each on 16 vCPUs (AMD EPYC, Intel Xeon).", "RPBE single point on a slab, with a search for lower electronic states, 2 runs (84 to 97 atoms): 31 to 43 s each on 16 vCPUs (AMD EPYC).", "rev-vdW-DF2 force constants of an adsorbate by finite differences in the DFT code, 3 runs (97 atoms): 326 to 686 s each on 16 vCPUs (AMD EPYC, Intel Xeon)."]}